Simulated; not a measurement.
{"material": "YPt₃ on AlGaAs₂(110)", "family": "metallic compounds on III–V and II–VI semiconductors", "design": {"semiconductor": "AlGaAs2", "face": "(110)", "contact": "YPt3"}, "name": "YPt₃ on AlGaAs₂(110)", "semiconductor": "AlGaAs2", "semiconductor_face": "(110)", "contact": "YPt3", "contact_structure": "relaxed from COD 1537937", "contact_space_group": "Pm-3m", "spin": "none, so any magnetic order is left out", "terminating_element": null, "segregated_element": null, "method": "Periodic cells of alternating semiconductor and contact, each with two interfaces and its own orientation of the contact, which takes the strain. The learned potential PET-MAD chose each cell's endings and arrangement. Our DFT code then relaxed all but the semiconductor's middle in r²SCAN (with that build's own PAW datasets, at 570 eV). That build's own runs of the bulk crystals set its energies and levels against tables of the crystals' lattices, energies of formation and HSE06 band edges. Those tables and the comparison with measurements were made beforehand, with older builds of our DFT code. A barrier joins r²SCAN's Fermi level to the bulk's HSE06 band edges through the electrostatic potential in that middle, with spin–orbit coupling in the valence edge. It and the interface energy are means of the cell's two interfaces. The interface energy is against the bulk semiconductor and the strained contact, whose strain energy is the learned potential's, at the chemical potentials given, which are in the middle of any range that is left free, and against the pure element for any added atoms. That with no reservoir has each cell at the potentials that favour it least, of those that the two crystals allow with the difference between the two mixed elements held as given. A relaxation has settled once its forces are under 0.12 eV/Å and the next step promises under 0.03 eV, or once they are under 0.35 eV/Å and two steps have gained under 0.03 eV.", "check_against_measurements": {"summary": "This method failed its comparison with measurements on such contacts. Against 47 published barriers of cleanly laid contacts on III–V crystals, nearly all pure metals and two on an antimony-covered face, it was 0.30 eV off (root mean square), and 0.19 eV too low on average. The difference between two contacts on one crystal was 0.22 eV off, which is worse than the 0.17 eV of predicting none, though the difference between two semiconductors under one metal did beat that. These compounds, the ordered alloys and interface energies are unchecked. So these values are this method's, and aren't known to be a real contact's.", "properties": {}}, "notes": ["arsenic's chemical potential is against its layers as r²SCAN relaxed them, which lie much further apart than in grey arsenic", "every interface is clean and at 0 K; the search lets the outer 3 to 4 Å of each crystal mix, which for a reactive metal can take up most or all of the contact, as that may be only 11 Å thick", "the search is short and can miss the lowest arrangement, and the barriers have no image lowering or band bending", "the k-mesh is shifted to leave out the zone's centre, so states at a band's very edge aren't sampled; a negative barrier means that the Fermi level lies in the band, and its size is rough", "VASP supplied the band edges' small steps from the k-mesh to the true extrema, and the spin–orbit shift", "the two mixed elements' chemical potentials differ as the energies of formation of AlAs and GaAs do, or as nearly as the contact allows", "AlGaAs₂ is an ordered crystal, which stands for the alloy with equal parts", "a parent compound's calculated gap is 0.2 to 0.4 eV too narrow, so this crystal's is probably narrower than the real alloy's"], "electron_barrier_eV": 1.09, "hole_barrier_eV": 0.65, "hse06_band_gap_eV": 1.74, "interface_energy_J_per_m2": 0.28, "interface_energy_with_no_reservoir_J_per_m2": 1.0, "values_are": "means over the cells", "cells_without_a_result": 0, "barrier_standard_error_eV": 0.18, "barrier_standard_error_is": "from these cells' scatter", "chemical_potentials_against_the_elements_eV": {"Al": -0.79, "Ga": -0.45, "As": -0.45, "Y": -2.14, "Pt": -0.71}, "cells": [{"contact_face": "(110)", "contact_strains_percent": [-2.0, -2.2], "area_angstrom2": 45.5, "formula": "Al14As27Ga13Pt23Y10", "electron_barrier_eV": 1.41, "hole_barrier_eV": 0.33, "interface_energy_J_per_m2": 0.11, "rough_electron_barriers_at_the_semiconductors_upper_and_lower_faces_from_the_field_in_its_middle_eV": [1.57, 1.24], "k_mesh": [4, 4, 1], "largest_force_eV_per_angstrom": 0.084, "relaxation_settled": true, "thickest_mixed_layer_angstrom": 0.1, "contact_atoms": 33, "contact_atoms_over_3.6_angstrom_from_the_semiconductors": 20, "structure_from_the_learned_potential": {"lattice_angstrom": [[4.015, 5.667, 0.0], [-4.015, 5.667, 0.0], [1.945, 2.376, 39.82]], "species": ["Y", "Y", "Pt", "Pt", "Pt", "Pt", "Pt", "Pt", "Pt", "Y", "Y", "As", "Ga", "Al", "As", "As", "Al", "As", "As", "Ga", "Ga", "Al", "Al", "As", "As", "Ga", "As", "Ga", "As", "Al", "Al", "As", "As", "Ga", "As", "Ga", "As", "Al", "Al", "As", "As", "Ga", "As", "Ga", "As", "Al", "Al", "As", "As", "Ga", "As", "Ga", "As", "As", "As", "Al", "Al", "Ga", "Ga", "As", "As", "As", "As", "Al", "Al", "Y", "Y", "Pt", "Pt", "Pt", "Pt", "Y", "Y", "Pt", "Pt", "Pt", "Pt", "Pt", "Pt", "Y", "Y", "Pt", "Pt", "Pt", "Pt", "Pt", "Pt"], "cartesian_positions_angstrom": [[-1.944, 7.663, -17.618], [2.053, 7.652, -17.524], [-1.946, 4.801, -17.518], [2.034, 4.829, -17.512], [0.079, 0.471, -16.133], [0.061, 9.117, -16.053], [0.048, 6.188, -16.053], [0.045, 3.466, -16.027], [-1.914, 7.695, -14.527], [2.066, 4.915, -14.404], [-1.941, 4.84, -14.376], [-0.29, 1.863, -14.183], [0.532, 7.644, -14.067], [-1.977, 8.391, -12.141], [0.009, 4.304, -12.104], [-0.002, 10.031, -12.099], [1.986, 8.438, -11.985], [-1.996, 7.084, -10.054], [2.0, 7.046, -9.998], [-0.019, 5.627, -10.06], [0.017, 11.33, -10.043], [-2.002, 8.502, -8.038], [2.007, 8.507, -8.016], [0.003, 9.913, -8.029], [0.001, 4.238, -8.028], [4.015, 5.667, -6.022], [-2.007, 7.089, -6.022], [-0.0, 5.667, -6.022], [2.007, 7.089, -6.022], [2.007, 2.833, -4.015], [2.007, 8.5, -4.015], [-0.0, 9.911, -4.015], [-0.0, 4.245, -4.015], [4.015, 5.667, -2.007], [-2.007, 7.089, -2.007], [-0.0, 5.667, -2.007], [2.007, 7.089, -2.007], [-2.007, 8.5, -0.0], [2.007, 8.5, -0.0], [-0.0, 9.911, 0.0], [-0.0, 4.245, 0.0], [4.015, 5.667, 2.007], [-2.007, 7.089, 2.007], [-0.0, 5.667, 2.007], [2.007, 7.089, 2.007], [-2.007, 8.5, 4.015], [2.007, 8.5, 4.015], [-0.0, 9.911, 4.015], [0.0, 4.245, 4.015], [4.015, 5.667, 6.022], [-2.007, 7.089, 6.022], [-0.0, 5.667, 6.022], [2.007, 7.089, 6.022], [-0.002, 4.196, 7.945], [-0.002, 9.863, 7.945], [-2.009, 8.45, 8.129], [2.006, 8.45, 8.129], [-0.003, 5.734, 9.816], [-0.003, 11.4, 9.816], [-2.01, 7.145, 10.234], [2.005, 7.145, 10.234], [-0.004, 4.195, 11.699], [-0.004, 9.863, 11.699], [2.002, 4.385, 13.027], [-2.011, 4.384, 13.027], [-0.01, 7.186, 13.042], [-0.011, 1.517, 13.042], [1.997, 8.508, 14.856], [-2.02, 8.508, 14.856], [1.995, 5.906, 14.866], [-2.018, 5.906, 14.865], [-0.011, 4.369, 16.209], [-0.011, 10.035, 16.202], [-0.01, 1.538, 16.346], [-0.011, 7.205, 16.345], [-2.021, 8.636, 17.801], [1.999, 8.636, 17.796], [1.995, 5.762, 17.798], [-2.017, 5.763, 17.795], [-0.014, 1.53, 19.292], [-0.011, 7.201, 19.29], [-0.008, 4.366, 19.28], [-0.01, 10.034, 19.254], [-2.015, 5.777, 20.776], [1.99, 5.778, 20.788], [-2.023, 8.617, 20.783], [1.997, 8.623, 20.779]]}, "structure_relaxed_in_r2scan": {"lattice_angstrom": [[4.015, 5.667, 0.0], [-4.015, 5.667, 0.0], [1.93, 2.385, 39.843]], "species": ["Y", "Y", "Pt", "Pt", "Pt", "Pt", "Pt", "Pt", "Pt", "Y", "Y", "As", "Ga", "Al", "As", "As", "Al", "As", "As", "Ga", "Ga", "Al", "Al", "As", "As", "Ga", "As", "Ga", "As", "Al", "Al", "As", "As", "Ga", "As", "Ga", "As", "Al", "Al", "As", "As", "Ga", "As", "Ga", "As", "Al", "Al", "As", "As", "Ga", "As", "Ga", "As", "As", "As", "Al", "Al", "Ga", "Ga", "As", "As", "As", "As", "Al", "Al", "Y", "Y", "Pt", "Pt", "Pt", "Pt", "Y", "Y", "Pt", "Pt", "Pt", "Pt", "Pt", "Pt", "Y", "Y", "Pt", "Pt", "Pt", "Pt", "Pt", "Pt"], "cartesian_positions_angstrom": [[-1.927, 7.65, -17.624], [2.063, 7.643, -17.524], [-1.935, 4.788, -17.53], [2.051, 4.819, -17.522], [0.096, 0.468, -16.145], [0.075, 9.095, -16.049], [0.065, 6.18, -16.054], [0.068, 3.438, -16.043], [-1.892, 7.676, -14.537], [2.077, 4.888, -14.394], [-1.936, 4.822, -14.381], [-0.258, 1.836, -14.176], [0.532, 7.623, -14.043], [-1.985, 8.391, -12.132], [-0.014, 4.311, -12.112], [-0.025, 10.061, -12.095], [1.943, 8.436, -11.98], [-2.006, 7.095, -10.048], [1.981, 7.05, -9.996], [-0.035, 5.626, -10.044], [0.009, 11.344, -10.021], [-2.008, 8.505, -8.031], [1.998, 8.508, -8.013], [-0.003, 9.92, -8.026], [-0.006, 4.242, -8.026], [4.015, 5.667, -6.022], [-2.007, 7.089, -6.022], [0.0, 5.667, -6.022], [2.007, 7.089, -6.022], [2.007, 2.833, -4.015], [2.007, 8.5, -4.015], [0.0, 9.911, -4.015], [0.0, 4.245, -4.015], [4.015, 5.667, -2.007], [-2.007, 7.089, -2.007], [0.0, 5.667, -2.007], [2.007, 7.089, -2.007], [-2.007, 8.5, 0.0], [2.007, 8.5, 0.0], [0.0, 9.911, 0.0], [0.0, 4.245, 0.0], [4.015, 5.667, 2.007], [-2.007, 7.089, 2.007], [0.0, 5.667, 2.007], [2.007, 7.089, 2.007], [-2.007, 8.5, 4.015], [2.007, 8.5, 4.015], [0.0, 9.911, 4.015], [0.0, 4.245, 4.015], [4.015, 5.667, 6.022], [-2.007, 7.089, 6.022], [0.0, 5.667, 6.022], [2.007, 7.089, 6.022], [0.0, 4.194, 7.947], [-0.0, 9.862, 7.947], [-2.007, 8.457, 8.108], [2.007, 8.457, 8.108], [0.0, 5.746, 9.789], [0.0, 11.416, 9.787], [-2.006, 7.149, 10.209], [2.007, 7.149, 10.209], [-0.0, 4.273, 11.733], [-0.002, 9.939, 11.728], [2.009, 4.369, 13.035], [-2.011, 4.366, 13.033], [-0.006, 7.165, 12.969], [-0.006, 1.498, 12.978], [2.004, 8.504, 14.87], [-2.016, 8.506, 14.87], [1.994, 5.877, 14.883], [-2.007, 5.877, 14.88], [-0.007, 4.354, 16.27], [-0.008, 10.024, 16.256], [-0.003, 1.528, 16.316], [-0.007, 7.194, 16.317], [-2.019, 8.618, 17.813], [2.003, 8.616, 17.799], [1.996, 5.765, 17.809], [-2.014, 5.768, 17.801], [-0.015, 1.525, 19.314], [-0.011, 7.196, 19.311], [-0.015, 4.361, 19.299], [-0.005, 10.027, 19.265], [-2.016, 5.779, 20.807], [1.982, 5.77, 20.822], [-2.032, 8.622, 20.809], [1.997, 8.618, 20.804]]}}, {"contact_face": "(110)", "contact_strains_percent": [-2.0, -2.2], "area_angstrom2": 68.3, "formula": "Al18As35Ga19Pt39Y15", "electron_barrier_eV": 1.07, "hole_barrier_eV": 0.67, "interface_energy_J_per_m2": 0.33, "rough_electron_barriers_at_the_semiconductors_upper_and_lower_faces_from_the_field_in_its_middle_eV": [1.13, 1.0], "k_mesh": [4, 4, 1], "largest_force_eV_per_angstrom": 0.073, "relaxation_settled": true, "thickest_mixed_layer_angstrom": 0.2, "contact_atoms": 54, "contact_atoms_over_3.6_angstrom_from_the_semiconductors": 32, "structure_from_the_learned_potential": {"lattice_angstrom": [[4.015, 5.667, 0.0], [-8.029, 5.667, 0.0], [-1.574, -2.36, 37.567]], "species": ["Y", "Y", "Y", "Pt", "Pt", "Pt", "Pt", "Pt", "Pt", "Pt", "Pt", "Pt", "Pt", "Y", "Y", "Pt", "Y", "Al", "Pt", "Al", "As", "As", "As", "Ga", "As", "Ga", "Ga", "Al", "Al", "Al", "As", "As", "As", "Ga", "As", "Ga", "As", "Ga", "As", "Al", "Al", "Al", "As", "As", "As", "Ga", "As", "Ga", "As", "Ga", "As", "Al", "Al", "Al", "As", "As", "As", "Ga", "As", "Ga", "As", "Ga", "As", "Al", "Al", "Al", "As", "As", "As", "Ga", "As", "Ga", "As", "Ga", "As", "As", "As", "As", "Al", "Al", "Al", "Ga", "Ga", "Ga", "As", "As", "As", "As", "Ga", "Al", "Pt", "Pt", "Y", "Y", "Y", "Pt", "Pt", "Pt", "Pt", "Pt", "Pt", "Pt", "Pt", "Y", "Pt", "Pt", "Y", "Y", "Pt", "Pt", "Pt", "Pt", "Pt", "Pt", "Pt", "Pt", "Pt", "Y", "Y", "Y", "Pt", "Pt", "Pt", "Pt", "Pt", "Pt"], "cartesian_positions_angstrom": [[-6.549, 6.531, -15.862], [0.171, 4.683, -15.778], [-1.188, 8.478, -15.776], [-3.852, 7.535, -15.788], [-2.471, 3.717, -15.766], [2.827, 5.571, -15.727], [-4.402, 5.191, -14.472], [0.832, 7.137, -14.296], [-1.897, 6.139, -14.278], [-0.538, 2.314, -14.258], [-5.857, 8.87, -14.226], [-3.276, 9.73, -14.193], [-6.582, 6.381, -13.034], [2.65, 5.736, -12.711], [-2.39, 3.72, -12.635], [0.048, 4.94, -12.623], [-3.953, 7.34, -12.572], [-0.816, 7.367, -12.369], [-5.09, 4.195, -12.156], [0.937, 2.828, -12.013], [-3.368, 9.892, -11.468], [2.011, 7.251, -10.193], [-2.096, 6.839, -10.144], [0.077, 5.513, -10.187], [-5.921, 7.334, -10.013], [-4.181, 5.312, -10.13], [-7.948, 5.953, -9.776], [-2.043, 8.371, -8.125], [-1.994, 2.816, -8.066], [-5.995, 8.599, -7.947], [0.006, 4.264, -8.048], [-4.067, 4.15, -7.999], [-3.962, 9.934, -7.991], [-4.015, 5.667, -6.022], [-2.007, 7.089, -6.022], [4.015, 5.667, -6.022], [-6.022, 7.089, -6.022], [-0.0, 5.667, -6.022], [-2.007, 1.422, -6.022], [-2.007, 8.5, -4.015], [2.007, 2.833, -4.015], [-2.007, 2.833, -4.015], [-4.015, 4.245, -4.015], [-4.015, 9.911, -4.015], [-0.0, 4.245, -4.015], [-4.015, 5.667, -2.007], [-2.007, 7.089, -2.007], [4.015, 5.667, -2.007], [-6.022, 7.089, -2.007], [-0.0, 5.667, -2.007], [-2.007, 1.422, -2.007], [-2.007, 8.5, -0.0], [-6.022, 8.5, -0.0], [-2.007, 2.833, -0.0], [-4.015, 4.245, 0.0], [-4.015, 9.911, 0.0], [-0.0, 4.245, 0.0], [-4.015, 5.667, 2.007], [-2.007, 7.089, 2.007], [4.015, 5.667, 2.007], [-6.022, 7.089, 2.007], [-0.0, 5.667, 2.007], [-2.007, 1.422, 2.007], [-2.007, 8.5, 4.015], [-6.022, 8.5, 4.015], [-2.007, 2.833, 4.015], [-4.015, 4.245, 4.015], [-4.015, 9.911, 4.015], [-0.0, 4.245, 4.015], [-4.015, 5.667, 6.022], [-2.007, 7.089, 6.022], [4.015, 5.667, 6.022], [-6.022, 7.089, 6.022], [-0.0, 5.667, 6.022], [-2.007, 1.422, 6.022], [-3.986, 4.254, 7.983], [-4.038, 9.869, 7.996], [-0.012, 4.211, 8.015], [-1.997, 8.558, 7.985], [-6.031, 8.43, 8.098], [-2.017, 2.784, 8.107], [-3.989, 5.878, 9.814], [-0.044, 5.613, 9.989], [-4.011, 11.123, 10.082], [-2.016, 7.336, 10.094], [2.057, 6.995, 10.175], [-6.085, 7.106, 10.2], [-3.487, 4.117, 11.5], [-1.132, 4.268, 11.826], [-3.407, 8.302, 12.241], [-4.33, 10.512, 12.419], [-1.156, 1.862, 12.521], [-0.037, 7.102, 12.634], [1.436, 3.229, 12.673], [-5.652, 5.299, 12.763], [-2.767, 6.054, 13.03], [-0.646, 4.669, 14.29], [-3.491, 3.705, 14.318], [-2.021, 8.438, 14.322], [1.903, 5.631, 14.325], [-4.789, 7.508, 14.347], [-7.429, 6.669, 14.401], [-0.06, 7.019, 15.778], [-4.085, 9.889, 15.768], [-5.452, 5.135, 15.785], [1.28, 3.288, 15.793], [-1.432, 2.34, 15.8], [-2.738, 6.064, 15.881], [1.944, 5.624, 17.303], [-3.427, 3.711, 17.288], [-4.758, 7.526, 17.3], [-7.444, 6.578, 17.304], [-0.734, 4.665, 17.31], [-2.095, 8.452, 17.308], [-1.413, 2.316, 18.799], [-2.751, 6.084, 18.812], [-4.097, 9.875, 18.769], [-0.072, 7.027, 18.789], [-5.431, 5.15, 18.782], [1.264, 3.26, 18.812], [-0.748, 4.672, 20.308], [-2.073, 8.452, 20.259], [-7.447, 6.564, 20.283], [1.926, 5.622, 20.298], [-3.407, 3.735, 20.28], [-4.765, 7.489, 20.292]]}, "structure_relaxed_in_r2scan": {"lattice_angstrom": [[4.015, 5.667, 0.0], [-8.029, 5.667, 0.0], [-1.565, -2.347, 37.519]], "species": ["Y", "Y", "Y", "Pt", "Pt", "Pt", "Pt", "Pt", "Pt", "Pt", "Pt", "Pt", "Pt", "Y", "Y", "Pt", "Y", "Al", "Pt", "Al", "As", "As", "As", "Ga", "As", "Ga", "Ga", "Al", "Al", "Al", "As", "As", "As", "Ga", "As", "Ga", "As", "Ga", "As", "Al", "Al", "Al", "As", "As", "As", "Ga", "As", "Ga", "As", "Ga", "As", "Al", "Al", "Al", "As", "As", "As", "Ga", "As", "Ga", "As", "Ga", "As", "Al", "Al", "Al", "As", "As", "As", "Ga", "As", "Ga", "As", "Ga", "As", "As", "As", "As", "Al", "Al", "Al", "Ga", "Ga", "Ga", "As", "As", "As", "As", "Ga", "Al", "Pt", "Pt", "Y", "Y", "Y", "Pt", "Pt", "Pt", "Pt", "Pt", "Pt", "Pt", "Pt", "Y", "Pt", "Pt", "Y", "Y", "Pt", "Pt", "Pt", "Pt", "Pt", "Pt", "Pt", "Pt", "Pt", "Y", "Y", "Y", "Pt", "Pt", "Pt", "Pt", "Pt", "Pt"], "cartesian_positions_angstrom": [[-6.542, 6.546, -15.844], [0.172, 4.677, -15.778], [-1.186, 8.476, -15.747], [-3.834, 7.537, -15.753], [-2.483, 3.721, -15.76], [2.831, 5.59, -15.701], [-4.392, 5.188, -14.439], [0.838, 7.12, -14.275], [-1.874, 6.11, -14.278], [-0.528, 2.322, -14.228], [-5.858, 8.886, -14.222], [-3.289, 9.774, -14.157], [-6.554, 6.418, -13.023], [2.657, 5.74, -12.705], [-2.386, 3.674, -12.593], [0.036, 4.94, -12.614], [-3.912, 7.331, -12.616], [-0.838, 7.368, -12.372], [-5.109, 4.202, -12.171], [0.966, 2.854, -11.997], [-3.399, 9.838, -11.455], [1.999, 7.237, -10.166], [-2.077, 6.834, -10.138], [0.076, 5.51, -10.185], [-5.958, 7.29, -10.015], [-4.214, 5.316, -10.137], [-7.975, 5.921, -9.777], [-2.031, 8.379, -8.131], [-1.992, 2.825, -8.053], [-6.003, 8.585, -7.959], [0.006, 4.266, -8.044], [-4.061, 4.163, -7.995], [-3.969, 9.926, -7.986], [-4.015, 5.667, -6.022], [-2.007, 7.089, -6.022], [4.015, 5.667, -6.022], [-6.022, 7.089, -6.022], [0.0, 5.667, -6.022], [-2.007, 1.422, -6.022], [-2.007, 8.5, -4.015], [2.007, 2.833, -4.015], [-2.007, 2.833, -4.015], [-4.015, 4.245, -4.015], [-4.015, 9.911, -4.015], [0.0, 4.245, -4.015], [-4.015, 5.667, -2.007], [-2.007, 7.089, -2.007], [4.015, 5.667, -2.007], [-6.022, 7.089, -2.007], [0.0, 5.667, -2.007], [-2.007, 1.422, -2.007], [-2.007, 8.5, 0.0], [-6.022, 8.5, 0.0], [-2.007, 2.833, 0.0], [-4.015, 4.245, 0.0], [-4.015, 9.911, 0.0], [0.0, 4.245, 0.0], [-4.015, 5.667, 2.007], [-2.007, 7.089, 2.007], [4.015, 5.667, 2.007], [-6.022, 7.089, 2.007], [0.0, 5.667, 2.007], [-2.007, 1.422, 2.007], [-2.007, 8.5, 4.015], [-6.022, 8.5, 4.015], [-2.007, 2.833, 4.015], [-4.015, 4.245, 4.015], [-4.015, 9.911, 4.015], [0.0, 4.245, 4.015], [-4.015, 5.667, 6.022], [-2.007, 7.089, 6.022], [4.015, 5.667, 6.022], [-6.022, 7.089, 6.022], [0.0, 5.667, 6.022], [-2.007, 1.422, 6.022], [-4.004, 4.254, 7.982], [-4.035, 9.862, 7.986], [-0.01, 4.212, 7.998], [-2.004, 8.536, 8.004], [-6.032, 8.436, 8.089], [-2.021, 2.791, 8.105], [-4.03, 5.86, 9.828], [-0.078, 5.575, 10.008], [-4.018, 11.118, 10.078], [-2.042, 7.277, 10.098], [2.051, 6.98, 10.135], [-6.111, 7.122, 10.2], [-3.518, 4.079, 11.515], [-1.164, 4.223, 11.882], [-3.371, 8.305, 12.216], [-4.322, 10.477, 12.412], [-1.119, 1.787, 12.462], [0.032, 7.089, 12.687], [1.436, 3.228, 12.699], [-5.65, 5.321, 12.768], [-2.743, 6.089, 13.037], [-0.65, 4.705, 14.308], [-3.495, 3.768, 14.286], [-2.008, 8.451, 14.321], [1.94, 5.615, 14.325], [-4.754, 7.518, 14.334], [-7.42, 6.667, 14.384], [-0.046, 7.044, 15.776], [-4.074, 9.89, 15.785], [-5.463, 5.152, 15.79], [1.289, 3.289, 15.789], [-1.42, 2.349, 15.768], [-2.741, 6.09, 15.885], [1.95, 5.635, 17.284], [-3.42, 3.729, 17.261], [-4.75, 7.533, 17.297], [-7.434, 6.589, 17.296], [-0.727, 4.671, 17.281], [-2.077, 8.471, 17.301], [-1.399, 2.33, 18.767], [-2.745, 6.098, 18.808], [-4.09, 9.89, 18.76], [-0.053, 7.042, 18.762], [-5.423, 5.16, 18.773], [1.274, 3.276, 18.793], [-0.739, 4.687, 20.289], [-2.061, 8.451, 20.252], [-7.43, 6.578, 20.276], [1.934, 5.634, 20.282], [-3.4, 3.755, 20.272], [-4.756, 7.505, 20.293]]}}, {"contact_face": "(100)", "contact_strains_percent": [4.0, -2.2], "area_angstrom2": 68.3, "formula": "Al21As39Ga18Pt44Y12", "electron_barrier_eV": 0.79, "hole_barrier_eV": 0.95, "interface_energy_J_per_m2": 0.41, "k_mesh": [6, 2, 1], "largest_force_eV_per_angstrom": 0.057, "relaxation_settled": true, "thickest_mixed_layer_angstrom": 0.0, "contact_atoms": 56, "contact_atoms_over_3.6_angstrom_from_the_semiconductors": 32, "structure_from_the_learned_potential": {"lattice_angstrom": [[0.0, 5.667, 0.0], [-12.044, 0.0, 0.0], [-3.028, -2.832, 40.203]], "species": ["Pt", "Y", "Y", "Y", "Pt", "Pt", "Pt", "Y", "Pt", "Pt", "Pt", "Pt", "Pt", "Pt", "Pt", "Pt", "Al", "As", "Al", "Al", "As", "As", "As", "As", "Ga", "As", "Ga", "Ga", "Al", "Al", "Al", "As", "As", "As", "Ga", "As", "Ga", "As", "Ga", "As", "Al", "Al", "Al", "As", "As", "As", "Ga", "As", "Ga", "As", "Ga", "As", "Al", "Al", "Al", "As", "As", "As", "Ga", "As", "Ga", "As", "Ga", "As", "Al", "Al", "Al", "As", "As", "As", "Ga", "As", "Ga", "As", "Ga", "As", "As", "As", "As", "Al", "Al", "Al", "Ga", "Ga", "As", "Ga", "As", "As", "As", "As", "Al", "Al", "As", "Al", "Pt", "Pt", "Pt", "Pt", "Pt", "Pt", "Pt", "Pt", "Y", "Pt", "Pt", "Pt", "Y", "Y", "Y", "Pt", "Pt", "Pt", "Pt", "Pt", "Pt", "Pt", "Pt", "Pt", "Y", "Pt", "Y", "Pt", "Y", "Pt", "Y", "Pt", "Pt", "Pt", "Pt", "Pt", "Pt", "Pt", "Pt", "Pt"], "cartesian_positions_angstrom": [[-12.037, 4.707, -16.215], [-12.036, 1.879, -16.102], [-2.995, 4.693, -16.034], [-9.03, 4.693, -16.052], [-6.011, 4.69, -15.911], [-3.02, 1.866, -15.978], [-9.005, 1.865, -15.993], [-6.01, 1.857, -15.885], [-10.614, 0.444, -14.016], [-1.41, 0.445, -14.01], [-1.406, 3.294, -13.969], [-10.619, 3.296, -13.977], [-4.291, 0.452, -13.77], [-7.736, 0.454, -13.779], [-4.271, 3.221, -13.761], [-7.759, 3.222, -13.77], [-6.017, 1.848, -12.57], [-12.032, 4.738, -12.559], [-2.655, 1.859, -12.463], [-9.374, 1.859, -12.47], [-7.24, 4.657, -11.935], [-4.787, 4.657, -11.929], [-2.049, 1.398, -10.116], [-9.982, 1.403, -10.122], [-12.037, 5.653, -10.153], [-6.018, 1.55, -10.03], [-7.964, 5.714, -9.817], [-4.073, 5.714, -9.811], [-1.985, 2.808, -8.065], [-10.055, 2.808, -8.066], [-6.021, 2.865, -7.988], [-12.042, 4.247, -8.111], [-8.045, 4.2, -7.959], [-3.995, 4.198, -7.957], [-8.029, 0.0, -6.022], [-10.037, 1.422, -6.022], [-4.015, 0.0, -6.022], [-6.022, 1.422, -6.022], [-0.0, 0.0, -6.022], [-2.007, 1.422, -6.022], [-10.037, 2.833, -4.015], [-6.022, 2.833, -4.015], [-2.007, 2.833, -4.015], [-8.029, 4.245, -4.015], [-4.015, 4.245, -4.015], [-0.0, 4.245, -4.015], [-8.029, 0.0, -2.007], [-10.037, 1.422, -2.007], [-4.015, 0.0, -2.007], [-6.022, 1.422, -2.007], [-0.0, 0.0, -2.007], [-2.007, 1.422, -2.007], [-10.037, 2.833, -0.0], [-6.022, 2.833, -0.0], [-2.007, 2.833, -0.0], [-8.029, 4.245, 0.0], [-4.015, 4.245, 0.0], [-0.0, 4.245, 0.0], [-8.029, 0.0, 2.007], [-10.037, 1.422, 2.007], [-4.015, 0.0, 2.007], [-6.022, 1.422, 2.007], [-0.0, 0.0, 2.007], [-2.007, 1.422, 2.007], [-10.037, 2.833, 4.015], [-6.022, 2.833, 4.015], [-2.007, 2.833, 4.015], [-8.029, 4.245, 4.015], [-4.015, 4.245, 4.015], [-0.0, 4.245, 4.015], [-8.029, 0.0, 6.022], [-10.037, 1.422, 6.022], [-4.015, 0.0, 6.022], [-6.022, 1.422, 6.022], [-0.0, 0.0, 6.022], [-2.007, 1.422, 6.022], [-4.0, 4.199, 7.959], [-8.051, 4.2, 7.959], [-0.002, 4.248, 8.111], [-6.026, 2.865, 7.988], [-10.06, 2.808, 8.064], [-1.989, 2.808, 8.065], [-4.075, 5.716, 9.814], [-7.968, 5.718, 9.813], [-6.021, 1.551, 10.031], [-12.048, 5.655, 10.153], [-9.99, 1.398, 10.116], [-2.057, 1.403, 10.122], [-4.794, 4.671, 11.937], [-7.247, 4.669, 11.931], [-9.393, 1.866, 12.464], [-2.665, 1.866, 12.472], [-12.054, 4.745, 12.563], [-6.024, 1.859, 12.57], [-4.283, 3.23, 13.769], [-7.775, 3.23, 13.76], [-4.304, 0.464, 13.782], [-7.751, 0.465, 13.77], [-10.638, 3.304, 13.97], [-1.425, 3.302, 13.981], [-1.427, 0.452, 14.019], [-10.633, 0.453, 14.012], [-6.032, 1.867, 15.887], [-9.021, 1.874, 15.98], [-3.037, 1.874, 15.996], [-6.028, 4.699, 15.913], [-3.011, 4.7, 16.055], [-9.042, 4.7, 16.035], [-12.045, 1.886, 16.106], [-12.045, 4.714, 16.217], [-10.48, 0.466, 18.098], [-7.505, 0.459, 18.006], [-7.503, 3.283, 18.01], [-4.577, 3.281, 18.015], [-4.575, 0.463, 18.011], [-1.548, 0.47, 18.105], [-1.546, 3.285, 18.11], [-10.482, 3.287, 18.102], [-9.002, 4.706, 20.115], [-9.02, 1.875, 20.119], [-6.066, 1.872, 20.093], [-6.048, 4.708, 20.086], [-3.057, 4.708, 20.088], [-3.041, 1.876, 20.083], [-12.01, 1.874, 20.118], [-12.025, 4.709, 20.121], [-10.492, 0.444, 22.192], [-7.565, 0.448, 22.196], [-7.562, 3.29, 22.199], [-4.585, 3.298, 22.108], [-4.584, 0.451, 22.104], [-1.477, 0.449, 22.095], [-1.475, 3.3, 22.099], [-10.493, 3.292, 22.194]]}, "structure_relaxed_in_r2scan": {"lattice_angstrom": [[0.0, 5.667, 0.0], [-12.044, 0.0, 0.0], [-3.032, -2.826, 40.065]], "species": ["Pt", "Y", "Y", "Y", "Pt", "Pt", "Pt", "Y", "Pt", "Pt", "Pt", "Pt", "Pt", "Pt", "Pt", "Pt", "Al", "As", "Al", "Al", "As", "As", "As", "As", "Ga", "As", "Ga", "Ga", "Al", "Al", "Al", "As", "As", "As", "Ga", "As", "Ga", "As", "Ga", "As", "Al", "Al", "Al", "As", "As", "As", "Ga", "As", "Ga", "As", "Ga", "As", "Al", "Al", "Al", "As", "As", "As", "Ga", "As", "Ga", "As", "Ga", "As", "Al", "Al", "Al", "As", "As", "As", "Ga", "As", "Ga", "As", "Ga", "As", "As", "As", "As", "Al", "Al", "Al", "Ga", "Ga", "As", "Ga", "As", "As", "As", "As", "Al", "Al", "As", "Al", "Pt", "Pt", "Pt", "Pt", "Pt", "Pt", "Pt", "Pt", "Y", "Pt", "Pt", "Pt", "Y", "Y", "Y", "Pt", "Pt", "Pt", "Pt", "Pt", "Pt", "Pt", "Pt", "Pt", "Y", "Pt", "Y", "Pt", "Y", "Pt", "Y", "Pt", "Pt", "Pt", "Pt", "Pt", "Pt", "Pt", "Pt", "Pt"], "cartesian_positions_angstrom": [[-12.036, 4.704, -16.177], [-12.036, 1.878, -16.103], [-3.009, 4.696, -16.002], [-9.017, 4.696, -16.03], [-6.016, 4.685, -15.875], [-3.017, 1.866, -15.937], [-9.006, 1.866, -15.957], [-6.008, 1.852, -15.852], [-10.63, 0.452, -14.047], [-1.388, 0.454, -14.035], [-1.386, 3.297, -14.008], [-10.632, 3.298, -14.019], [-4.236, 0.453, -13.741], [-7.79, 0.453, -13.753], [-4.23, 3.233, -13.735], [-7.794, 3.236, -13.748], [-6.016, 1.852, -12.617], [-12.029, 4.725, -12.586], [-2.58, 1.871, -12.475], [-9.443, 1.871, -12.484], [-7.242, 4.663, -11.922], [-4.796, 4.661, -11.915], [-2.042, 1.394, -10.106], [-9.991, 1.399, -10.112], [-12.036, 5.632, -10.186], [-6.019, 1.564, -10.042], [-7.96, 5.74, -9.812], [-4.076, 5.74, -9.808], [-1.983, 2.809, -8.077], [-10.055, 2.809, -8.078], [-6.02, 2.863, -8.002], [-12.04, 4.254, -8.103], [-8.042, 4.206, -7.956], [-3.997, 4.204, -7.954], [-8.029, 0.0, -6.022], [-10.037, 1.422, -6.022], [-4.015, 0.0, -6.022], [-6.022, 1.422, -6.022], [0.0, 0.0, -6.022], [-2.007, 1.422, -6.022], [-10.037, 2.833, -4.015], [-6.022, 2.833, -4.015], [-2.007, 2.833, -4.015], [-8.029, 4.245, -4.015], [-4.015, 4.245, -4.015], [0.0, 4.245, -4.015], [-8.029, 0.0, -2.007], [-10.037, 1.422, -2.007], [-4.015, 0.0, -2.007], [-6.022, 1.422, -2.007], [0.0, 0.0, -2.007], [-2.007, 1.422, -2.007], [-10.037, 2.833, 0.0], [-6.022, 2.833, 0.0], [-2.007, 2.833, 0.0], [-8.029, 4.245, 0.0], [-4.015, 4.245, 0.0], [0.0, 4.245, 0.0], [-8.029, 0.0, 2.007], [-10.037, 1.422, 2.007], [-4.015, 0.0, 2.007], [-6.022, 1.422, 2.007], [0.0, 0.0, 2.007], [-2.007, 1.422, 2.007], [-10.037, 2.833, 4.015], [-6.022, 2.833, 4.015], [-2.007, 2.833, 4.015], [-8.029, 4.245, 4.015], [-4.015, 4.245, 4.015], [0.0, 4.245, 4.015], [-8.029, 0.0, 6.022], [-10.037, 1.422, 6.022], [-4.015, 0.0, 6.022], [-6.022, 1.422, 6.022], [0.0, 0.0, 6.022], [-2.007, 1.422, 6.022], [-4.001, 4.208, 7.962], [-8.045, 4.207, 7.961], [-0.002, 4.256, 8.11], [-6.022, 2.862, 8.008], [-10.06, 2.808, 8.083], [-1.988, 2.808, 8.084], [-4.081, 5.74, 9.824], [-7.964, 5.74, 9.821], [-6.022, 1.566, 10.055], [-12.049, 5.633, 10.2], [-9.998, 1.397, 10.121], [-2.051, 1.402, 10.126], [-4.797, 4.67, 11.943], [-7.244, 4.668, 11.936], [-9.461, 1.876, 12.495], [-2.595, 1.876, 12.504], [-12.055, 4.732, 12.609], [-6.023, 1.858, 12.638], [-4.244, 3.242, 13.77], [-7.81, 3.24, 13.758], [-4.248, 0.46, 13.776], [-7.804, 0.46, 13.764], [-10.654, 3.302, 14.032], [-1.407, 3.304, 14.044], [-1.41, 0.459, 14.072], [-10.652, 0.461, 14.06], [-6.031, 1.859, 15.883], [-9.022, 1.872, 15.967], [-3.034, 1.873, 15.988], [-6.025, 4.693, 15.907], [-3.022, 4.703, 16.061], [-9.032, 4.702, 16.033], [-12.047, 1.885, 16.134], [-12.047, 4.711, 16.207], [-10.467, 0.457, 18.077], [-7.5, 0.462, 17.981], [-7.5, 3.277, 17.985], [-4.583, 3.272, 17.997], [-4.583, 0.469, 17.993], [-1.561, 0.464, 18.094], [-1.56, 3.29, 18.099], [-10.468, 3.295, 18.082], [-8.993, 4.706, 20.058], [-9.024, 1.873, 20.075], [-6.078, 1.873, 20.046], [-6.048, 4.706, 20.031], [-3.07, 4.71, 20.045], [-3.045, 1.878, 20.052], [-12.001, 1.876, 20.06], [-12.025, 4.71, 20.056], [-10.488, 0.438, 22.107], [-7.572, 0.443, 22.119], [-7.572, 3.295, 22.123], [-4.604, 3.291, 22.027], [-4.604, 0.461, 22.022], [-1.466, 0.456, 22.005], [-1.466, 3.298, 22.01], [-10.487, 3.302, 22.111]]}}], "notes_on_the_results": {"notes": ["the search could add or remove atoms at the chemical potentials given, as if from a reservoir, and the interface energy includes what that gained; had the two crystals been their only source, with pure elements left over or the alloy's proportions shifted, the same cells would give 1.00 J/m², or less if those elements reacted in turn"]}, "run_times": ["structure search with the learned potential PET-MAD, 3 runs (87 to 134 atoms): 445 to 728 s each on 16 vCPUs (Intel Xeon).", "r²SCAN relaxation of a contact's cell in our DFT code, 3 runs (87 to 134 atoms): 70 to 318 s each on 16 vCPUs (AMD EPYC, Intel Xeon).", "r²SCAN single point of a contact's cell in our DFT code (87 atoms): 73 s on 16 vCPUs (AMD EPYC).", "r²SCAN single point of the bulk semiconductor in our DFT code (4 atoms): 11 s on 16 vCPUs (Intel Xeon).", "r²SCAN single points of the bulk references in our DFT code, 4 runs (1 to 4 atoms): 3 to 10 s each on 8 vCPUs (AMD EPYC, Intel Xeon).", "r²SCAN single points of the bulk references in our DFT code, 3 runs (1 to 4 atoms): 4 to 7 s each on 16 vCPUs (AMD EPYC).", "r²SCAN single point of a contact's cell in our DFT code, 2 runs (126 to 134 atoms): 99 to 156 s each on 32 vCPUs (AMD EPYC, Intel Xeon)."]}